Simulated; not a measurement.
{"formula": "Y2RhIr4Ge3", "space_group": "P-4m2", "property": "optical response and colour of a metal", "method": {"name": "r²SCAN", "program": "dft", "known_error": "In our tests on 21 metals, its reflectance near 633 nm missed the measured one by 4 percentage points in the median, but by 19 to 28 in copper, TiN and AuAl₂, and in an earlier test by 38 in VN."}, "notes": ["The spectrum is that of independent particles, without local fields or spin–orbit coupling. The free electrons' damping isn't calculated, but taken as 0.1 eV. The transitions between bands are smeared by 0.1 eV, and their lifetimes, which would smooth peaks and dips, are left out.", "A reflectance is a flat surface's at normal incidence, and the colour is that of its mirror reflection in daylight. They and ε are means over polarisations. The film is free-standing and has that mean ε, and the sunlight is AM1.5G. The sphere is far smaller than the wavelength, and a value for a range is a mean over photon energy.", "The lowest plasmon is taken as the first energy at which ε₁ rises through zero with an ε₂ under 2, or under 5 if that zero is sharp. The strongest peak of energy loss can lie far higher. Over 8 eV ε₁ often grazes zero, so the plasmon can be many eV wide, and another zero could have counted. Its energy hasn't been tested against measurement."], "structure": {"cell": {"a": 4.135, "c": 10.355}, "sites": [["Y", "2g", 0, 0.5, 0.2564], ["Rh", "1a", 0, 0, 0], ["Ir", "1c", 0.5, 0.5, 0.5], ["Ir", "1d", 0, 0, 0.5], ["Ir", "2g", 0, 0.5, 0.8625], ["Ge", "1b", 0.5, 0.5, 0], ["Ge", "2g", 0, 0.5, 0.6316]], "relaxed_in": "r²SCAN", "starting_structure": "a calculated one from the Alexandria database"}, "values": {"unscreened_plasma_energy_of_free_electrons_eV": 2.71, "least_unscreened_plasma_energy_over_polarisations_eV": 1.92, "polarisation_of_plasmon_and_onset": "across c", "lowest_plasmon_eV": 17.65, "interband_onset_eV": null, "reflectance_percent": {"450 nm": 50, "550 nm": 51, "633 nm": 53, "650 nm": 55}, "permittivity_at_633_nm": {"ε1": 0.41, "ε2": 20}, "interband_ε2": {"0.5 eV": 62, "0.75 eV": 34, "1 eV": 27, "1.25 eV": 29, "1.5 eV": 27, "2 eV": 19, "3 eV": 12, "5 eV": 9.1}, "colour_CIELAB": {"L*": 76, "a*": 1, "b*": 2, "C*": 2}, "sunlight_absorbed_by_an_opaque_piece_percent": 46, "daylight_through_a_10_nm_film_percent": 25, "width_of_hyperbolic_range_eV": 0.0, "absorption_of_a_small_sphere_in_water_um2_per_um3": {"400 to 700 nm": 15, "700 to 1350 nm": 4.6}, "mean_interband_ε2_from_800_to_2500_nm": 33}, "ground_state": {"method": "r²SCAN", "program": "dft", "energy_above_hull_meV_per_atom": 81, "magnetic_order": "none"}, "notes_on_the_results": {"notes": ["The free electrons' plasma energy is 2.71 eV (3.0 across c and 1.9 along c). The plasmon is given for light polarised across c, where the crystal conducts best. That polarisation's ε₁ first rises through zero at 0.44 eV, but with an ε₂ of 70 that is too damped to count as a plasmon. The lowest zero that is sharp, or has little loss, is the plasmon at 17.65 eV.", "For light polarised across c, the ε₂ of the transitions between bands is already over 1 at 0.3 eV, the lowest energy that is looked at, so no onset is given. A clear window, in which it stays under 1 just above the plasmon, is looked for only where the plasmon lies under 5 eV.", "At 633 nm, by axis, ε is 0.82 + 21i across c and −0.42 + 18i along c.", "The absorption of a small sphere of it in water has no strong, clear peak between 0.5 and 5 eV, but rises to 51 μm² per μm³ by 5 eV. The sphere's plasmon needs ε₁ near −3.5 and a small ε₂.", "From 4.64 eV to 5.19 eV, ε₁ is negative for one polarisation and positive for another, and that is the widest of several such stretches. But to count as hyperbolic it has to be larger in size than ε₂ in both, and no such range is 0.05 eV wide. Within that stretch it comes nearest at 5.00 eV, where ε is 0.46 + 9.1i across c and −0.78 + 9.2i along c."]}, "run_times": {"this_property": ["r²SCAN single point with independent-particle optics (10 atoms, 384 k-points, 192-point k-mesh for the optics, 165 bands, k·p interpolation between the k-points): 2.6 min on 4 vCPUs (Intel Xeon)."]}}